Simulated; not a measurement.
{"formula": "Sr2RhIrSi2", "space_group": "P-4m2", "property": "Bader charges", "method": {"name": "r²SCAN+rVV10, with Bader's analysis of the density", "program": "our DFT code", "known_error": "In our tests on over 100 crystals, our DFT code's and VASP's mean charges of an element differed by 0.01 e in the median, and by about 0.3 e at most, in perchlorates, where our DFT code's match a calculation with all the electrons."}, "notes": ["A Bader charge is not an oxidation state: in a salt it's usually smaller, and in an alloy it also counts how the atoms share the space.", "Our own script averages the atoms' charges, and gives any maximum of the density on a bond between two like atoms of a non-metal or metalloid to those atoms.", "Electrons between the atoms, as in an electride, count as an atom's unless the density has a maximum there.", "The values leave out spin–orbit coupling."], "values": {"mean_charges_e": {"Sr": 1.21, "Rh": -0.94, "Ir": -1.73, "Si": 0.12}, "mean_basin_volumes_Å3": {"Sr": 25.3, "Rh": 19.3, "Ir": 23.5, "Si": 26.0}}, "structure": {"cell": {"a": 4.077, "c": 8.737}, "sites": [["Sr", "2g", 0, 0.5, 0.3072], ["Rh", "1a", 0, 0, 0], ["Ir", "1b", 0.5, 0.5, 0], ["Si", "2g", 0, 0.5, 0.8597]], "relaxed_in": "r²SCAN+rVV10", "starting_structure": "a calculated one from the Open Quantum Materials Database"}, "ground_state": {"method": "r²SCAN+rVV10", "program": "our DFT code", "energy_above_hull_meV_per_atom": 0, "magnetic_order": "none"}, "run_times": {"this_property": ["Our DFT code, r²SCAN+rVV10 single point with Bader charges (6 atoms, 576 k-points): 38 s on 4 vCPUs (AMD EPYC)."]}}